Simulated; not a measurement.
{"formula": "CaCuAs", "space_group": "P6_3/mmc", "property": "doping limits", "method": {"name": "r²SCAN supercells of the charged native defects, at one k-point, corrected for their size, and set against HSE06's band edges", "program": "VASP 6.6.1, with our DFT code for the band edges and the permittivity, and pydefect 0.10.1 for the correction", "known_error": "Where two crystals' limits differed by 0.75 eV or more, the one with the lower value had reached the higher measured carrier density in 26 of 26 p-type pairs, mostly against three oxides, and 36 of 47 n-type ones, and in wide gaps the limits can be too hopeful by 0.7 eV or more."}, "notes": ["The limits are from vacancies of Ca, Cu and As; interstitial Ca, Cu and As; the antisites As on Ca, As on Cu, Ca on As, Ca on Cu, Cu on As and Cu on Ca. Net charges are in brackets, with any spin. With its electrons paired, each is taken at its usual charges, or, if it has none, at growing charges of both signs, up to one that is too great for it, and beyond 4 only as far as its ions' full charges lead. Unpaired electrons are tried where one of those states has a level for them. A listed state needn't be the defect's stable one anywhere in the gap, and at a high charge may include carriers that the host traps beside it. The supercell has 48 atoms, and its images lie 10.7 Å apart. There, at one mean-value k-point, away from Γ, VASP relaxed 78 defect structures with PBEsol, and then, with r²SCAN, each defect's best at each charge that it held. A relaxation stops, often at its first step in the second functional, once it is predicted to gain under 4 meV more in the first or 8 meV in the second, and that gain is counted. One that runs out of steps may have up to 50 meV left. The size correction (after Kumagai and Oba) uses a static permittivity of 20 to 22 by axis.", "A limit is the Fermi level at which the first of these native defects costs nothing, and says nothing of whether a dopant dissolves or is shallow."], "caution": "The crystal's structure or ground state is in some doubt; see the notes after the results.", "structure": {"cell": {"a": 4.158, "c": 7.945}, "sites": [["Ca", "2a", 0, 0, 0], ["Cu", "2c", "1/3", "2/3", 0.25], ["As", "2d", "1/3", "2/3", 0.75]], "relaxed_in": "r²SCAN", "starting_structure": "a calculated one from the Materials Project"}, "values": {"host_band_gap_eV": 0.52, "p_type_limit_above_valence_band_eV": -2.4, "n_type_limit_below_conduction_band_eV": 0.51, "growth_for_these_limits": "the best for each doping"}, "ground_state": {"method": "r²SCAN", "program": "our DFT code", "energy_above_hull_meV_per_atom": 0, "magnetic_order": "none"}, "notes_on_the_results": {"notes": ["Aligned by the mean electrostatic potential, HSE06's valence-band top lies 0.27 eV below r²SCAN's, and its conduction-band bottom 0.12 eV above r²SCAN's, whose gap is 0.13 eV with the supercell's settings. The chemical potentials are bounded by the crystal's competing phases, calculated in our DFT code with r²SCAN at 0 K. Any lower form of its own formula is ignored.", "p-type limit: −2.40 eV, counted from the valence-band top into the gap, and so inside the band. Only with the Fermi level there would Cu on As (2+) cost nothing. This is in the growth that favours p-type doping most, with chemical potentials, counted from the elements at 0 K, of −2.51 eV for Ca, −0.26 eV for Cu and −0.06 eV for As, in equilibrium with solid CaAs from the Materials Project and solid CaAs₃ from the Materials Project.", "In that growth, with the Fermi level at the valence-band top, the formation energies, in the order in which the donors would pin it, are 4.80 eV for Cu on As (2+), 2.63 eV for interstitial Cu (+), 5.90 eV for interstitial Ca (2+), 9.05 eV for Ca on As (3+), 3.44 eV for Ca on Cu (+), 4.09 eV for the As vacancy (+), 4.11 eV for Cu on As (+, spin 1/2), 8.66 eV for Ca on As (2+, spin 1/2), 4.84 eV for interstitial As (+) and 8.94 eV for Ca on As (+). Where a defect costs more at a greater charge, by these energies it never takes that charge with the Fermi level in the gap. Cu on As (2+) has 3 Cu at 2.44 Å and 6 Ca at 3.16 to 3.20 Å, where As had 3 Cu at 2.40 Å and 6 Ca at 3.12 Å.", "n-type limit: 0.51 eV, counted from the conduction-band bottom into the gap. With the Fermi level there, the Cu vacancy (−) costs nothing. This is in the growth that favours n-type doping most, with chemical potentials, counted from the elements at 0 K, of −2.84 eV for Ca, 0.00 eV for Cu and 0.00 eV for As, in equilibrium with elemental As and elemental Cu.", "In that growth, with the Fermi level at the conduction-band bottom, the formation energies, in the order in which the acceptors would pin it, are −0.51 eV for the Cu vacancy (−), −0.80 eV for the Ca vacancy (2−), −0.75 eV for As on Ca (3−), 0.10 eV for Cu on Ca (−), 0.80 eV for interstitial As (3−), 0.76 eV for interstitial As (2−, spin 1/2), 0.86 eV for interstitial As (−), 4.32 eV for Cu on As (4−), 3.78 eV for Cu on As (3−, spin 1/2), 3.32 eV for Cu on As (2−, spin 1), 3.21 eV for Cu on As (−, spin 1/2), 10.38 eV for Ca on As (3−) and 9.62 eV for Ca on As (−, spin 1). Where a defect costs more at a greater charge, by these energies it never takes that charge with the Fermi level in the gap. Around the Cu vacancy (−), its 3 nearest As (at first 2.40 Å away) move by under 0.05 Å on average.", "The As vacancy (3+), the As vacancy (2+), interstitial As (3+), interstitial As (2+), As on Ca (+), As on Cu (4+), As on Cu (2+), As on Cu (3+), As on Cu (+), Ca on As (5+), Ca on As (4+), Cu on As (4+), Cu on As (3+) and As on Ca (−) are left out, since each doesn't hold that charge here, and takes electrons from the valence band or from distant atoms. The As vacancy (3−), the As vacancy (−), the As vacancy (2−), As on Ca (5−), As on Ca (4−) and Ca on As (2−) are left out, since each doesn't hold that charge here, and gives electrons to the conduction band or to distant atoms. Whether a defect holds a charge was tested only in PBEsol or r²SCAN, so a state that is left out might be held with the Fermi level between r²SCAN's band edge and HSE06's. The p-type limit lies beyond r²SCAN's own band edge, so such a state could pin the Fermi level sooner. A hole or an electron in a wide orbital that is made of a band's own states is taken to move with that band's edge from r²SCAN to HSE06. The formation energies above include that change, which is 0.54 eV for interstitial As (+), 0.24 eV for Ca on As (+), 0.54 eV for Cu on As (2+), 0.27 eV for Cu on As (+, spin 1/2), 0.36 eV for Ca on As (−, spin 1), 0.73 eV for Ca on As (3−), 0.12 eV for Cu on As (2−, spin 1), 0.48 eV for Cu on As (4−) and 0.36 eV for Cu on As (3−, spin 1/2). Far inside a band, a charge state that wasn't calculated can form first. So may one that the defect doesn't hold at the band's edge. Such a limit can therefore be too hopeful, by up to about 1 eV.", "The remaining notes are on the crystal's structure and ground state.", "In r²SCAN, a gap as narrow as this crystal's is often half the real one, or less."]}, "run_times": {"this_property": ["Our DFT code, r²SCAN single point (6 atoms, 108 k-points): 4 s on 4 vCPUs (AMD EPYC).", "Our DFT code, HSE06 single point with band energies (6 atoms, 196 k-points, bands at 2 k-points): 40 s on 16 vCPUs (AMD EPYC).", "Our DFT code, r²SCAN single point with band energies (6 atoms, 196 k-points, bands at 4 k-points): 6 s on 4 vCPUs (AMD EPYC).", "Our DFT code, r²SCAN DFPT Γ-point phonons, permittivity and Born charges with their ground state (6 atoms, 256 k-points, further k-points of its own for the field's response): 41 s on 16 vCPUs (AMD EPYC).", "pydefect, finite-size charge corrections, 104 runs: 2 to 4 s each on 4 vCPUs, summing to 4.4 min.", "Its runs, timed or not, include those on the perfect crystal, and any on an element, but not those behind its hull of competing phases."]}}